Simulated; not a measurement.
{"series": "On ScF₃(100) at its fivefold site, Al(CH₃)₂L hands one L to one Sc atom, and leaves with one of the surface's halogen atoms", "what_changes": "the ligand L", "about": "These values are gathered from the members' own records, and the series may have further members that aren't given here. A pair of members is compared in the methods that have both. The methods disagree on it if two put it in opposite orders, each by more than any stated margin, and it's otherwise too close to tell if one is within that margin. Signs are counted likewise. A percentage is null where the mean size is within the margin. Agreement between methods doesn't show that they're right.", "quantities": [{"quantity": "the largest rise on the whole way from the reactants to the products, any desorption included, in eV", "methods_and_checks": ["A model of a step in thermal atomic layer etching. Materials and reagents are varied systematically, so this pair needn't be a known or workable etch. A star marks what is bound to the surface. Each gas is the one written molecule, though some would condense or form dimers, as those of Al and Ga do strongly. Plane-wave PAW DFT on slabs in the DFT code, with no zero-point terms. A learned potential proposed the structures, r²SCAN+rVV10 converged them, and any other method is a single point on those. This sort missed our check against the temperatures at which chlorosilanes begin to exchange Cl for F on fluoride powders, which tests only an order. Over 14 cases, the path's highest point over the free reagent in r²SCAN+rVV10 put 16 of 22 like pairs (73%) in the measured order, where the mark was 75% and chance gives 50%. No other reagent or sort of surface was tested. Si(CH₃)₄, which doesn't react, lay above SiCl₄ on 5 of the 5 fluorides that have both values, where the mark was 5 of 6. No single step's measured barrier was found. RPBE has no dispersion term, so can put a state that dispersion binds, as it does a large adsorbed molecule, far too high. The methods' agreement is therefore also counted without it. A search with twice the effort and another seed led DFT to a highest saddle or a product over 0.1 eV lower in 8 of 28 repeated cases (by up to 1.19 eV), and to another sort of outcome in 3. On bare oxides alone, it found a lower one in 4 of 7. "], "members": [{"member": "CH₃", "note": "F* + Al(CH₃)₃ → CH₃* + AlF(CH₃)₂. Al goes to a terminal F that isn't bonded to that Sc atom. No saddle was found on its path. Its own record lists a doubt.", "r²SCAN+rVV10": 2.63, "HSE06-D3(BJ)": 2.59, "rev-vdW-DF2": 2.2, "RPBE": 1.3, "ωB97M-V": 2.54}, {"member": "Cl", "note": "F* + AlCl(CH₃)₂ → Cl* + AlF(CH₃)₂. Al goes to a terminal F that isn't bonded to that Sc atom. DFT also followed a path whose top lies 1.20 eV lower. In r²SCAN+rVV10 it is the leaving molecule's desorption (with any later settling of the surface), after the exchange, from the most strongly bound state that a separate search found, into which no path was calculated. Along the path alone it's 2.17 eV. No saddle was found on its path. Its own record lists a doubt.", "r²SCAN+rVV10": 2.61, "HSE06-D3(BJ)": 2.55, "rev-vdW-DF2": 2.25, "RPBE": 1.57, "ωB97M-V": 2.6}], "agreement": {"margin": 0.03, "all methods but RPBE": {"on_each_member's_sign": {"agree": 2, "disagree": 0}, "on_each_pair's_order": {"agree": 0, "disagree": 1}}, "all methods": {"on_each_member's_sign": {"agree": 2, "disagree": 0}, "on_each_pair's_order": {"agree": 0, "disagree": 1}}, "HSE06-D3(BJ) against r²SCAN+rVV10": {"on_each_member's_sign": {"agree": 2, "disagree": 0}, "on_each_pair's_order": {"agree": 0, "disagree": 0, "too_close_to_tell": 1}, "mean_difference": -0.05, "mean_absolute_difference_as_percent_of_the_mean_size": 1.9, "mean_absolute_difference_in_changes_between_members_as_percent_of_their_mean_size": null}, "rev-vdW-DF2 against r²SCAN+rVV10": {"on_each_member's_sign": {"agree": 2, "disagree": 0}, "on_each_pair's_order": {"agree": 0, "disagree": 0, "too_close_to_tell": 1}, "mean_difference": -0.395, "mean_absolute_difference_as_percent_of_the_mean_size": 15.1, "mean_absolute_difference_in_changes_between_members_as_percent_of_their_mean_size": null}, "ωB97M-V against r²SCAN+rVV10": {"on_each_member's_sign": {"agree": 2, "disagree": 0}, "on_each_pair's_order": {"agree": 0, "disagree": 0, "too_close_to_tell": 1}, "mean_difference": -0.05, "mean_absolute_difference_as_percent_of_the_mean_size": 1.9, "mean_absolute_difference_in_changes_between_members_as_percent_of_their_mean_size": null}, "RPBE against r²SCAN+rVV10": {"on_each_member's_sign": {"agree": 2, "disagree": 0}, "on_each_pair's_order": {"agree": 0, "disagree": 0, "too_close_to_tell": 1}, "mean_difference": -1.18, "mean_absolute_difference_as_percent_of_the_mean_size": 45.2, "mean_absolute_difference_in_changes_between_members_as_percent_of_their_mean_size": null}}}, {"quantity": "the adsorption energy, in eV", "methods_and_checks": ["A model of a step in thermal atomic layer etching. Materials and reagents are varied systematically, so this pair needn't be a known or workable etch. A star marks what is bound to the surface. Each gas is the one written molecule, though some would condense or form dimers, as those of Al and Ga do strongly. Plane-wave PAW DFT on slabs in the DFT code, with no zero-point terms. A learned potential proposed the structures, r²SCAN+rVV10 converged them, and any other method is a single point on those. This sort missed our check against the temperatures at which chlorosilanes begin to exchange Cl for F on fluoride powders, which tests only an order. Over 14 cases, the path's highest point over the free reagent in r²SCAN+rVV10 put 16 of 22 like pairs (73%) in the measured order, where the mark was 75% and chance gives 50%. No other reagent or sort of surface was tested. Si(CH₃)₄, which doesn't react, lay above SiCl₄ on 5 of the 5 fluorides that have both values, where the mark was 5 of 6. No single step's measured barrier was found. RPBE has no dispersion term, so can put a state that dispersion binds, as it does a large adsorbed molecule, far too high. The methods' agreement is therefore also counted without it. A search with twice the effort and another seed led DFT to a highest saddle or a product over 0.1 eV lower in 8 of 28 repeated cases (by up to 1.19 eV), and to another sort of outcome in 3. On bare oxides alone, it found a lower one in 4 of 7. "], "members": [{"member": "CH₃", "note": "F* + Al(CH₃)₃ → CH₃* + AlF(CH₃)₂. The gas is bound as an adduct, by its Al to the surface's F. Its own record lists a doubt.", "r²SCAN+rVV10": -1.96, "HSE06-D3(BJ)": -1.8, "rev-vdW-DF2": -1.51, "RPBE": -0.4, "ωB97M-V": -1.9}, {"member": "Cl", "note": "F* + AlCl(CH₃)₂ → Cl* + AlF(CH₃)₂. The gas is bound as an adduct, by its Al to the surface's F. Its own record lists a doubt.", "r²SCAN+rVV10": -2.35, "HSE06-D3(BJ)": -2.23, "rev-vdW-DF2": -1.92, "RPBE": -0.89, "ωB97M-V": -2.32}], "agreement": {"margin": 0.03, "all methods but RPBE": {"on_each_member's_sign": {"agree": 2, "disagree": 0}, "on_each_pair's_order": {"agree": 1, "disagree": 0}}, "all methods": {"on_each_member's_sign": {"agree": 2, "disagree": 0}, "on_each_pair's_order": {"agree": 1, "disagree": 0}}, "HSE06-D3(BJ) against r²SCAN+rVV10": {"on_each_member's_sign": {"agree": 2, "disagree": 0}, "on_each_pair's_order": {"agree": 1, "disagree": 0}, "mean_difference": 0.14, "mean_absolute_difference_as_percent_of_the_mean_size": 6.5, "mean_absolute_difference_in_changes_between_members_as_percent_of_their_mean_size": 10.3}, "rev-vdW-DF2 against r²SCAN+rVV10": {"on_each_member's_sign": {"agree": 2, "disagree": 0}, "on_each_pair's_order": {"agree": 1, "disagree": 0}, "mean_difference": 0.44, "mean_absolute_difference_as_percent_of_the_mean_size": 20.4, "mean_absolute_difference_in_changes_between_members_as_percent_of_their_mean_size": 5.1}, "ωB97M-V against r²SCAN+rVV10": {"on_each_member's_sign": {"agree": 2, "disagree": 0}, "on_each_pair's_order": {"agree": 1, "disagree": 0}, "mean_difference": 0.045, "mean_absolute_difference_as_percent_of_the_mean_size": 2.1, "mean_absolute_difference_in_changes_between_members_as_percent_of_their_mean_size": 7.7}, "RPBE against r²SCAN+rVV10": {"on_each_member's_sign": {"agree": 2, "disagree": 0}, "on_each_pair's_order": {"agree": 1, "disagree": 0}, "mean_difference": 1.51, "mean_absolute_difference_as_percent_of_the_mean_size": 70.1, "mean_absolute_difference_in_changes_between_members_as_percent_of_their_mean_size": 25.6}}}, {"quantity": "the reaction energy, in eV", "methods_and_checks": ["A model of a step in thermal atomic layer etching. Materials and reagents are varied systematically, so this pair needn't be a known or workable etch. A star marks what is bound to the surface. Each gas is the one written molecule, though some would condense or form dimers, as those of Al and Ga do strongly. Plane-wave PAW DFT on slabs in the DFT code, with no zero-point terms. A learned potential proposed the structures, r²SCAN+rVV10 converged them, and any other method is a single point on those. This sort missed our check against the temperatures at which chlorosilanes begin to exchange Cl for F on fluoride powders, which tests only an order. Over 14 cases, the path's highest point over the free reagent in r²SCAN+rVV10 put 16 of 22 like pairs (73%) in the measured order, where the mark was 75% and chance gives 50%. No other reagent or sort of surface was tested. Si(CH₃)₄, which doesn't react, lay above SiCl₄ on 5 of the 5 fluorides that have both values, where the mark was 5 of 6. No single step's measured barrier was found. RPBE has no dispersion term, so can put a state that dispersion binds, as it does a large adsorbed molecule, far too high. The methods' agreement is therefore also counted without it. A search with twice the effort and another seed led DFT to a highest saddle or a product over 0.1 eV lower in 8 of 28 repeated cases (by up to 1.19 eV), and to another sort of outcome in 3. On bare oxides alone, it found a lower one in 4 of 7. "], "members": [{"member": "CH₃", "note": "F* + Al(CH₃)₃ → CH₃* + AlF(CH₃)₂. Its own record lists a doubt.", "r²SCAN+rVV10": 0.67, "HSE06-D3(BJ)": 0.79, "rev-vdW-DF2": 0.69, "RPBE": 0.9, "ωB97M-V": 0.65}, {"member": "Cl", "note": "F* + AlCl(CH₃)₂ → Cl* + AlF(CH₃)₂. Its own record lists a doubt.", "r²SCAN+rVV10": -0.18, "HSE06-D3(BJ)": -0.1, "rev-vdW-DF2": -0.11, "RPBE": 0.12, "ωB97M-V": -0.23}], "agreement": {"margin": 0.03, "all methods but RPBE": {"on_each_member's_sign": {"agree": 2, "disagree": 0}, "on_each_pair's_order": {"agree": 1, "disagree": 0}}, "all methods": {"on_each_member's_sign": {"agree": 1, "disagree": 1}, "on_each_pair's_order": {"agree": 1, "disagree": 0}}, "HSE06-D3(BJ) against r²SCAN+rVV10": {"on_each_member's_sign": {"agree": 2, "disagree": 0}, "on_each_pair's_order": {"agree": 1, "disagree": 0}, "mean_difference": 0.1, "mean_absolute_difference_as_percent_of_the_mean_size": 23.5, "mean_absolute_difference_in_changes_between_members_as_percent_of_their_mean_size": 4.7}, "rev-vdW-DF2 against r²SCAN+rVV10": {"on_each_member's_sign": {"agree": 2, "disagree": 0}, "on_each_pair's_order": {"agree": 1, "disagree": 0}, "mean_difference": 0.045, "mean_absolute_difference_as_percent_of_the_mean_size": 10.6, "mean_absolute_difference_in_changes_between_members_as_percent_of_their_mean_size": 5.9}, "ωB97M-V against r²SCAN+rVV10": {"on_each_member's_sign": {"agree": 2, "disagree": 0}, "on_each_pair's_order": {"agree": 1, "disagree": 0}, "mean_difference": -0.035, "mean_absolute_difference_as_percent_of_the_mean_size": 8.2, "mean_absolute_difference_in_changes_between_members_as_percent_of_their_mean_size": 3.5}, "RPBE against r²SCAN+rVV10": {"on_each_member's_sign": {"agree": 1, "disagree": 1}, "on_each_pair's_order": {"agree": 1, "disagree": 0}, "mean_difference": 0.265, "mean_absolute_difference_as_percent_of_the_mean_size": 62.4, "mean_absolute_difference_in_changes_between_members_as_percent_of_their_mean_size": 8.2}}}]}